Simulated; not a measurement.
{"formula": "SrSn(PO4)2", "space_group": "C2/c", "property": "point defect", "of": {"defect": "Al on Sn's site"}, "method": {"name": "HSE06 supercell at one k-point, with the atoms held where r²SCAN left them after a search in PBEsol, and corrected for its size", "program": "VASP 6.6.1, with our DFT code for the band gap and the permittivities, and pydefect 0.10.1 for the correction", "known_error": "Only two deep acceptors' levels were checked, which were 0.06 and 0.13 eV deeper than measured; it binds localised holes less deeply than our study in r²SCAN, by up to 2 eV in the widest gaps."}, "notes": ["Charges from +1 to −1 were calculated, in a supercell of 96 atoms whose images lie 9.7 Å apart. There, at one mean-value k-point, away from Γ, VASP relaxed ten defect structures with PBEsol, and then, with r²SCAN, the best at each charge that the defect held. A relaxation stops, often at its first step in the second functional, once it is predicted to gain under 4 meV more in the first or 8 meV in the second, and that gain is counted. One that runs out of steps may have up to 50 meV left. The size correction (after Kumagai and Oba) uses a static permittivity of 6.5 to 9.5 by axis.", "Only the nearest neighbours are listed, so longer bonds may be left out.", "The remaining notes are on the crystal's structure and ground state.", "The gap in r²SCAN is typically 20 to 30% too narrow, by our tests."], "caution": "Some of these results are doubtful; see the notes after them.", "structure": {"cell": {"a": 16.746, "b": 5.24, "c": 8.133, "beta": 115.98}, "sites": [["Sr", "4e", 0, 0.6796, 0.25], ["Sn", "4c", 0.25, 0.25, 0], ["P", "8f", 0.1416, 0.2383, 0.258], ["O", "8f", 0.0513, 0.2801, 0.1012], ["O", "8f", 0.1416, 0.0197, 0.8544], ["O", "8f", 0.1584, 0.459, 0.3983], ["O", "8f", 0.2209, 0.2297, 0.2127]], "relaxed_in": "r²SCAN", "starting_structure": "a measured one from the Crystallography Open Database"}, "values": {"host_band_gap_eV": 5.83, "stable_charges": [0, -1], "further_charges_may_be_stable": true, "transition_levels": [{"charges": "0/-1", "above_valence_band_eV": 0.73, "below_conduction_band_eV": 5.09}]}, "ground_state": {"method": "r²SCAN", "program": "our DFT code", "energy_above_hull_meV_per_atom": 0, "magnetic_order": "none"}, "notes_on_the_results": {"notes": ["VASP then ran HSE06 on two of the defect's structures and on the perfect cell, with the atoms held. Those are the states that were stable in r²SCAN or might become so, and the hybrid hasn't tested any other charge. The valence-band top is the perfect cell's highest level, moved by r²SCAN's step from its k-point to the true top, and the gap of 5.8 eV is HSE06's by our DFT code. These values leave out spin–orbit coupling, which hardly changes the ground state's gap.", "As the Fermi level rises through the gap, the defect's charge goes from 0 to −1. (0/−1) lies 0.73 eV above the valence-band top and 5.09 eV below the conduction-band bottom. No positive state was found to be stable in the gap (but no starting structure put a second hole into the first one's distortion).", "Counting from the valence-band top, the study from r²SCAN's energies, in the same gap, has (0/−1) at 1.81 eV. That study's energy at a charge of 0 isn't plain r²SCAN's, whose self-interaction tends to spread a carrier. The trapped hole's energy is taken from its orbital, as calculated in the same structure without that carrier.", "At a charge of −1, it has 6 O at 1.85 to 1.95 Å, where Sn had 6 O at 2.00 to 2.07 Å. At a charge of 0, with one unpaired electron and 74% of the atoms' spin on one O, it has 6 O at 1.80 to 2.09 Å, where Sn had 6 O at 2.00 to 2.07 Å.", "With self-interaction taken out, the study in r²SCAN traps a hole 1.81 eV from the valence-band top, at a charge of 0. Methods can differ by half an eV or more on such a carrier, even on one structure.", "HSE06 often makes so wide a gap too narrow, by a few tenths of an eV or, in the widest, by over 2 eV, so levels may lie further from one edge or both than is given, and one just inside the true gap may be missed."]}, "run_times": {"this_property": ["Our DFT code, r²SCAN single point (24 atoms, 36 k-points): 17 s on 4 vCPUs (AMD EPYC).", "Our DFT code, HSE06 single point (24 atoms, 16 k-points): 40 s on 16 vCPUs (AMD EPYC).", "Our DFT code, r²SCAN single point with band energies (24 atoms, 72 k-points, bands at 4 k-points): 8 s on 16 vCPUs (AMD EPYC).", "Our DFT code, r²SCAN DFPT Γ-point phonons, permittivity and Born charges with their ground state (24 atoms, 36 k-points, further k-points of its own for the field's response): 44 s on 16 vCPUs (AMD EPYC).", "pydefect, finite-size charge corrections, 18 runs: 2 to 9 s each on 4 vCPUs, summing to 71 s.", "Its runs, timed or not, include those on the perfect crystal, and the semilocal search for the defect's structures."]}}